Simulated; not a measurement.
{"formula": "C10H15NO3", "space_group": "P2_1", "property": "spin–orbit splittings at the band edges", "method": {"name": "r²SCAN with spin–orbit coupling", "program": "dft", "known_error": "In our tests on 11 semiconductors with no atom heavier than tellurium, r²SCAN's split-off energies were typically 5% under the measured ones (in Carrier and Wei, arXiv:cond-mat/0403409), while its gaps are usually too narrow, and its spin splittings have had only one test against measurement (Sakano et al., arXiv:1205.3005)."}, "notes": ["The bands, and so the gap, were made self-consistent with spin–orbit coupling, with no atom moved.", "Coordinates of k are in the reciprocal axes of the conventional cell.", "The remaining notes are on the crystal's structure and ground state.", "In a crystal of molecules, the gap in r²SCAN+rVV10 was typically 35 to 45% narrower than by G₀W₀ in our tests."], "structure": {"cell": {"a": 5.176, "b": 10.088, "c": 8.447, "beta": 96.32}, "sites": [["C", "2a", 0.0077, 0.0004, 0.0621], ["C", "2a", 0.0536, 0.1686, 0.2796], ["C", "2a", 0.0613, 0.9187, 0.3406], ["C", "2a", 0.0814, -0.0032, 0.8908], ["C", "2a", 0.1218, 0.0595, 0.4028], ["C", "2a", 0.1364, 0.8931, 0.1728], ["C", "2a", 0.2922, 0.1784, 0.0401], ["C", "2a", 0.3013, 0.0984, 0.8892], ["C", "2a", 0.4087, 0.0468, 0.4682], ["C", "2a", 0.4268, 0.9034, 0.5275], ["H", "2a", 0.0058, 0.0775, 0.5017], ["H", "2a", 0.0858, 0.5253, 0.1927], ["H", "2a", 0.0611, 0.7956, 0.1331], ["H", "2a", 0.1461, 0.3959, 0.6631], ["H", "2a", 0.1539, 0.6916, 0.7265], ["H", "2a", 0.1411, 0.8979, 0.8587], ["H", "2a", 0.1614, 0.2593, 0.3107], ["H", "2a", 0.2024, 0.4971, 0.9328], ["H", "2a", 0.2809, 0.1647, 0.7864], ["H", "2a", 0.4005, 0.3532, 0.5068], ["H", "2a", 0.4281, 0.8953, 0.6567], ["H", "2a", 0.4545, 0.8484, 0.0772], ["H", "2a", 0.4678, 0.1184, 0.5621], ["H", "2a", 0.4925, 0.0519, 0.8925], ["H", "2a", 0.4696, 0.5618, 0.6278], ["O", "2a", 0.1988, 0.8345, 0.4556], ["O", "2a", 0.4096, 0.8954, 0.173], ["O", "2a", 0.4279, 0.2768, 0.0801], ["N", "2a", 0.1085, 0.1277, 0.1224]], "relaxed_in": "r²SCAN+rVV10", "starting_structure": "a measured one from the Crystallography Open Database"}, "values": {"r²SCAN_gap_without_the_coupling_eV": 4.9, "r²SCAN_gap_with_the_coupling_eV": 4.9, "valence_top_at": "Γ", "conduction_bottom_at": "zone-boundary point k = (0, 0, 0.5)", "valence_spin_splitting_meV": 0, "valence_spin_splitting_coefficient_α_eV_Å": "under 0.05", "conduction_spin_splitting_meV": 0, "conduction_spin_splitting_coefficient_α_eV_Å": "under 0.05"}, "ground_state": {"method": "r²SCAN+rVV10", "program": "dft", "energy_above_hull_meV_per_atom": 149, "magnetic_order": "none"}, "notes_on_the_results": {"notes": ["Without the coupling, neither edge is a threefold level that lies clear of the other bands, so no split-off energy is given.", "Spins at the valence edge: the band's two branches lie within 1 meV of each other. Near Γ they have no splitting that is linear in k, or one with a coefficient under 0.05 eV Å. The fit gives about 0.006, which is too small to be resolved here.", "Spins at the conduction edge: the band's two branches lie within 1 meV of each other. Near the zone-boundary point k = (0, 0, 0.5) they have no splitting that is linear in k, or one with a coefficient under 0.05 eV Å.", "The remaining notes are on the crystal's structure and ground state.", "Its volume ends 6% smaller than in the measured structure from which it began. The calculation leaves out thermal and zero-point expansion."]}, "run_times": {"this_property": ["r²SCAN single point, 2 runs (58 atoms): 8 s (24 k-points) and 57 s (84 k-points) on 16 vCPUs (Intel Xeon).", "r²SCAN single point with band energies, 3 runs (58 atoms, 24 k-points): from 8 s (bands at 9 k-points) to 30 s (bands at 69 k-points) on 16 vCPUs, summing to 54 s.", "r²SCAN+SOC single point with band energies (58 atoms, 24 k-points, with a search for the band edges over many further k-points): 70 s on 16 vCPUs (AMD EPYC).", "Together these used 50 vCPU-minutes."]}}